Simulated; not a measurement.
{"formula": "LaScO3", "space_group": "Pnma", "property": "relaxed structure and ground state", "method": {"name": "RPBE", "program": "dft", "in_general": "The crystal is relaxed with density functional theory in a plane-wave PAW code, using RPBE, a GGA functional, with spin. DFT starts from a learned potential's guess (PET-MAD or PET-OMat) where that lies near the starting structure, and from the starting structure too where the guess goes far. A few collinear magnetic orders are tried wherever a moment survives, and the relaxation keeps the starting symmetry unless such an order lowers it. All this is at 0 K, for perfectly ordered crystals, without zero-point energy, spin–orbit coupling, a Hubbard U or long-range dispersion forces."}, "structure": {"cell": {"a": 5.887, "b": 8.226, "c": 5.739}, "sites": [["La", "4c", 0.0457, 0.25, 0.4877], ["Sc", "4a", 0, 0, 0], ["O", "4c", 0.4635, 0.25, 0.603], ["O", "8d", 0.203, 0.5548, 0.7033]], "relaxed_in": "RPBE", "starting_structure": "a measured one from the Crystallography Open Database", "before_relaxation": {"space_group": "Pnma", "cell": {"a": 5.791, "b": 8.095, "c": 5.68}, "sites": [["La", "4c", 0.0428, 0.25, 0.49], ["Sc", "4a", 0, 0, 0], ["O", "4c", 0.4723, 0.25, 0.5968], ["O", "8d", 0.2042, 0.5521, 0.7073]]}}, "values": {"volume_Å3_per_atom": 13.9, "density_g_per_cm3": 5.54, "formation_energy_eV_per_atom": -3.331, "band_gap_eV": 3.91, "least_direct_gap_eV": 3.91, "magnetic_order": "none"}, "measured": ["Measured at an unlisted temperature: a = 5.791 Å, b = 8.095 Å and c = 5.680 Å (Liferovich and Mitchell, Journal of Solid State Chemistry 177, 2188, 2004; COD 1532823). The relaxed volume is 4.4% larger. In the measured cell, the relaxed fractional coordinates put every atom within 0.07 Å of its measured place."], "notes_on_the_results": {"notes": ["Relaxed LaScO₃: space group Pnma, 20 atoms in the primitive cell, 13.90 Å³ per atom, 5.54 g/cm³", "Neighbours: La has 8 O at 2.40 to 2.95 Å [2 more O at 3.42 to 3.49 Å]. Sc has 6 O (2 at 2.13 and 4 at 2.15 Å) [ScO₆ octahedron]. O1 has 2 Sc at 2.15 Å (146° apart) and 2 La at 2.40 and 2.55 Å. O2 has 2 Sc at 2.13 and 2.15 Å (148° apart) and 3 La (1 at 2.43, 1 at 2.73 and 1 at 2.95 Å). The shortest La–Sc distance is 3.37 Å.", "Formation energy: −3.331 eV per atom, from double hcp La (space group P6_3/mmc), hcp Sc (space group P6_3/mmc, ferromagnetic in RPBE, unlike the real metal) and O₂ molecules.", "Magnetism: no moments survive from a start with parallel spins.", "Band gap (RPBE): 3.91 eV, direct, at Γ."]}, "run_times": {"this_calculation": ["RPBE single point, 2 runs (20 atoms): 8 s (36 k-points, spin-polarised) and 15 s (150 k-points) on 4 vCPUs (AMD EPYC).", "RPBE relaxation (20 atoms, 36 k-points, 7 steps): 19 s on 4 vCPUs (AMD EPYC).", "RPBE single point with band energies (20 atoms, 36 k-points, bands at 72 k-points): 7 s on 16 vCPUs (AMD EPYC).", "RPBE single point with band energies, 2 runs (20 atoms, 36 k-points): 10 s (bands at 19 k-points) and 11 s (bands at 15 k-points) on 4 vCPUs (AMD EPYC).", "Together these used 6.1 vCPU-minutes."]}}